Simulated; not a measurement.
{"formula": "NaCdInCl4", "space_group": "P2_1/m", "property": "Bader charges", "method": {"name": "r²SCAN+rVV10, with Bader's analysis of the density", "program": "our DFT code", "known_error": "In our tests on over 100 crystals, our DFT code's and VASP's mean charges of an element differed by 0.01 e in the median, and by about 0.3 e at most, in perchlorates, where our DFT code's match a calculation with all the electrons."}, "notes": ["A Bader charge is not an oxidation state: in a salt it's usually smaller, and in an alloy it also counts how the atoms share the space.", "Our own script averages the atoms' charges, and gives any maximum of the density on a bond between two like atoms of a non-metal or metalloid to those atoms.", "The remaining notes are on the crystal's structure and ground state.", "The gap of a halide in r²SCAN+rVV10 is typically 25 to 35% too narrow, by our tests."], "structure": {"cell": {"a": 6.898, "b": 6.97, "c": 8.415, "beta": 107.31}, "sites": [["Na", "2e", 0.2074, 0.25, 0.0546], ["Cd", "2e", 0.7555, 0.25, 0.1743], ["In", "2e", 0.2355, 0.25, 0.5469], ["Cl", "2e", 0.5067, 0.25, 0.8963], ["Cl", "2e", 0.5534, 0.25, 0.3704], ["Cl", "4f", -0.0138, 0.4916, 0.7805]], "relaxed_in": "r²SCAN+rVV10", "starting_structure": "a calculated one from the Alexandria database"}, "values": {"mean_charges_e": {"Na": 0.89, "Cd": 1.13, "In": 0.83, "Cl": -0.71}, "mean_basin_volumes_Å3": {"Na": 9.8, "Cd": 18.6, "In": 30.6, "Cl": 33.4}}, "ground_state": {"method": "r²SCAN+rVV10", "program": "our DFT code", "energy_above_hull_meV_per_atom": 100, "magnetic_order": "none"}, "run_times": {"this_property": ["Our DFT code, r²SCAN+rVV10 single point with Bader charges (14 atoms, 96 k-points): 12 s on 16 vCPUs (Intel Xeon)."]}}